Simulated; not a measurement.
{"material": "amorphous Be₂Y₂O₅ on GaN", "family": "amorphous insulators on GaN and silicon carbide", "design": {"channel": "GaN", "host": "Be", "guest": "Y", "share": 0.5, "nitrogen": 0}, "what": "one periodic stack of amorphous Be₂Y₂O₅ and GaN(0001), with two interfaces", "formula": "Be28Ga120Y28H18N120O79", "method": "Quenched from the melt with the learned potential PET-MAD, and partly relaxed in r²SCAN with the channel's inner planes held. The barriers use this stack's line-up, HSE06 edges for the channel, and dielectric-dependent PBE0 edges for the vibrating glass. The channel is two mirrored halves, whose backs are capped with hydrogen and face each other across a gap.", "check_against_measurements": {"summary": "Barriers for holes were compared with 18 photoemission values from three groups, mostly of simple oxides on GaN. A change of insulator within one group's values was 0.63 eV off, against 1.03 eV for predicting no change, but among the metal oxides alone it was hardly better than predicting no change. Barriers for electrons failed the same check (1.6 eV off, no better than no change), and oxynitrides, the interface's own dipole and the other properties are unchecked.", "properties": {"barrier for holes": {"bar": "missed, with an error in a change of 0.63 eV, where 0.5 was allowed and predicting no change gives 1.03", "least_change_taken_as_resolved": "0.65 eV"}}, "failed": {"barrier for electrons": "an error in a change of 1.63 eV, against a bar of 0.50 and 1.60 for predicting no change"}}, "known_limit": "Against 12 measured cases on GaN and SiC, ten of this method's conduction edges were within about 0.8 eV, as often high as low. MgO's was about 3 eV too low, and that of an oxide of Al and Ti 1.5 eV too high. So a change in the barrier for electrons between insulators was no better than predicting none.", "caveats": ["By our own rule, a cell is partly crystallised if its cations' strongest Bragg peak is over half a perfect crystal's. Glassy ones have 0.15 to 0.4 of it, and some lie between.", "The hybrid's gaps of these glasses can miss those of real films by about 2 eV either way. Silica's is 9.9 eV against a measured 8.9 (Afanas'ev and Stesmans, 2000), and MgO's barriers on GaN are 2.3 eV for holes and 0.1 for electrons, against a measured 1.2 and 2.8 (Supardan and colleagues, 2019)."], "quench_ps": 13.8, "partly_crystallised": false, "strongest_bragg_peak_of_the_cations": 0.142, "barriers_ev": {"electrons": 1.84, "holes": 1.584}, "r2scan_gap_at_one_k_point_ev": 2.381, "largest_force_left_ev_angstrom": 0.075, "structure_from_learned_potential": {"lattice_angstrom": [[9.567, 5.524, 0.0], [-9.567, 5.524, 0.0], [0.0, 0.0, 46.348]], "sites_fractional": [["Ga", 0.9989, 0.5041, 0.6021], ["Ga", 0.1667, 0.8393, 0.6072], ["Ga", 0.9962, 0.0029, 0.6039], ["Ga", 0.1643, 0.3371, 0.6059], ["Ga", 0.3293, 0.6662, 0.6024], ["Ga", 0.3282, 0.1651, 0.6046], ["Ga", 0.4989, 0.5017, 0.6057], ["Ga", 0.6585, 0.8354, 0.6051], ["Ga", 0.4961, 0.0002, 0.606], ["Ga", 0.6683, 0.3367, 0.6041], ["Ga", 0.8367, 0.6695, 0.6065], ["Ga", 0.8301, 0.175, 0.605], ["N", 0.1646, 0.6735, 0.5908], ["N", 0.3314, 0.0006, 0.5914], ["N", 0.1653, 0.1722, 0.5912], ["N", 0.3318, 0.4987, 0.5912], ["N", 0.4957, 0.8346, 0.5902], ["N", 0.4977, 0.3331, 0.592], ["N", 0.668, 0.6713, 0.5927], ["N", 0.8275, 0.0038, 0.5926], ["N", 0.6617, 0.1659, 0.5912], ["N", 0.832, 0.504, 0.5903], ["N", 0.9998, 0.8363, 0.5916], ["N", 0.9987, 0.3354, 0.5904], ["Ga", 0.1666, 0.6686, 0.5489], ["Ga", 0.333, 0.9994, 0.5495], ["Ga", 0.1669, 0.168, 0.5493], ["Ga", 0.3332, 0.499, 0.5492], ["Ga", 0.5, 0.834, 0.5488], ["Ga", 0.4995, 0.333, 0.5496], ["Ga", 0.6673, 0.6672, 0.55], ["Ga", 0.8324, 0.0004, 0.5496], ["Ga", 0.6657, 0.166, 0.5493], ["Ga", 0.8329, 0.5009, 0.5487], ["Ga", 0.0005, 0.8332, 0.5496], ["Ga", 0.0001, 0.3331, 0.5488], ["N", 0.0, 0.5, 0.5355], ["N", 0.1667, 0.8333, 0.5355], ["N", 0.0, 0.0, 0.5355], ["N", 0.1667, 0.3333, 0.5355], ["N", 0.3333, 0.6667, 0.5355], ["N", 0.3333, 0.1667, 0.5355], ["N", 0.5, 0.5, 0.5355], ["N", 0.6667, 0.8333, 0.5355], ["N", 0.5, 0.0, 0.5355], ["N", 0.6667, 0.3333, 0.5355], ["N", 0.8333, 0.6667, 0.5355], ["N", 0.8333, 0.1667, 0.5355], ["Ga", 0.0, 0.5, 0.4933], ["Ga", 0.1667, 0.8333, 0.4933], ["Ga", 0.0, 0.0, 0.4933], ["Ga", 0.1667, 0.3333, 0.4933], ["Ga", 0.3333, 0.6667, 0.4933], ["Ga", 0.3333, 0.1667, 0.4933], ["Ga", 0.5, 0.5, 0.4933], ["Ga", 0.6667, 0.8333, 0.4933], ["Ga", 0.5, 0.0, 0.4933], ["Ga", 0.6667, 0.3333, 0.4933], ["Ga", 0.8333, 0.6667, 0.4933], ["Ga", 0.8333, 0.1667, 0.4933], ["N", 0.1667, 0.6667, 0.4795], ["N", 0.3333, 1.0, 0.4795], ["N", 0.1667, 0.1667, 0.4795], ["N", 0.3333, 0.5, 0.4795], ["N", 0.5, 0.8333, 0.4795], ["N", 0.5, 0.3333, 0.4795], ["N", 0.6667, 0.6667, 0.4795], ["N", 0.8333, 1.0, 0.4795], ["N", 0.6667, 0.1667, 0.4795], ["N", 0.8333, 0.5, 0.4795], ["N", 0.0, 0.8333, 0.4795], ["N", 1.0, 0.3333, 0.4795], ["Ga", 0.1667, 0.6667, 0.4373], ["Ga", 0.3333, 1.0, 0.4373], ["Ga", 0.1667, 0.1667, 0.4373], ["Ga", 0.3333, 0.5, 0.4373], ["Ga", 0.5, 0.8333, 0.4373], ["Ga", 0.5, 0.3333, 0.4373], ["Ga", 0.6667, 0.6667, 0.4373], ["Ga", 0.8333, 1.0, 0.4373], ["Ga", 0.6667, 0.1667, 0.4373], ["Ga", 0.8333, 0.5, 0.4373], ["Ga", 0.0, 0.8333, 0.4373], ["Ga", 1.0, 0.3333, 0.4373], ["N", 0.0, 0.5, 0.4234], ["N", 0.1667, 0.8333, 0.4234], ["N", 0.0, 0.0, 0.4234], ["N", 0.1667, 0.3333, 0.4234], ["N", 0.3333, 0.6667, 0.4234], ["N", 0.3333, 0.1667, 0.4234], ["N", 0.5, 0.5, 0.4234], ["N", 0.6667, 0.8333, 0.4234], ["N", 0.5, 0.0, 0.4234], ["N", 0.6667, 0.3333, 0.4234], ["N", 0.8333, 0.6667, 0.4234], ["N", 0.8333, 0.1667, 0.4234], ["Ga", 0.0, 0.5, 0.3812], ["Ga", 0.1667, 0.8333, 0.3812], ["Ga", 0.0, 0.0, 0.3812], ["Ga", 0.1667, 0.3333, 0.3812], ["Ga", 0.3333, 0.6667, 0.3812], ["Ga", 0.3333, 0.1667, 0.3812], ["Ga", 0.5, 0.5, 0.3812], ["Ga", 0.6667, 0.8333, 0.3812], ["Ga", 0.5, 0.0, 0.3812], ["Ga", 0.6667, 0.3333, 0.3812], ["Ga", 0.8333, 0.6667, 0.3812], ["Ga", 0.8333, 0.1667, 0.3812], ["N", 0.1667, 0.6667, 0.3674], ["N", 0.3333, 1.0, 0.3674], ["N", 0.1667, 0.1667, 0.3674], ["N", 0.3333, 0.5, 0.3674], ["N", 0.5, 0.8333, 0.3674], ["N", 0.5, 0.3333, 0.3674], ["N", 0.6667, 0.6667, 0.3674], ["N", 0.8333, 1.0, 0.3674], ["N", 0.6667, 0.1667, 0.3674], ["N", 0.8333, 0.5, 0.3674], ["N", 0.0, 0.8333, 0.3674], ["N", 1.0, 0.3333, 0.3674], ["H", 0.3333, 1.0, 0.3454], ["H", 0.1667, 0.1667, 0.3454], ["H", 0.3333, 0.5, 0.3454], ["H", 0.5, 0.8333, 0.3454], ["H", 0.6667, 0.6667, 0.3454], ["H", 0.6667, 0.1667, 0.3454], ["H", 0.8333, 0.5, 0.3454], ["H", 0.0, 0.8333, 0.3454], ["H", 1.0, 0.3333, 0.3454], ["Ga", 0.0036, 0.5, 0.9998], ["Ga", 0.1741, 0.8362, 0.0024], ["Ga", 0.9986, 0.9901, 0.999], ["Ga", 0.1728, 0.3314, 0.9987], ["Ga", 0.3387, 0.6665, 0.999], ["Ga", 0.3346, 0.1635, 0.9998], ["Ga", 0.5053, 0.5028, 0.0005], ["Ga", 0.6686, 0.8336, 0.0038], ["Ga", 0.4998, 0.9989, 0.9994], ["Ga", 0.665, 0.3274, 0.9995], ["Ga", 0.8361, 0.6612, 0.0012], ["Ga", 0.8323, 0.1571, 0.9979], ["N", 0.171, 0.665, 0.0134], ["N", 0.339, 0.0025, 0.0152], ["N", 0.1657, 0.1613, 0.0128], ["N", 0.3353, 0.4988, 0.0138], ["N", 0.499, 0.8337, 0.0143], ["N", 0.5009, 0.3329, 0.0133], ["N", 0.6717, 0.666, 0.015], ["N", 0.8378, 0.999, 0.0145], ["N", 0.6692, 0.1622, 0.0133], ["N", 0.8336, 0.4927, 0.0137], ["N", 0.0029, 0.8289, 0.0146], ["N", 0.0012, 0.3291, 0.0115], ["Ga", 0.1677, 0.6662, 0.0558], ["Ga", 0.3348, 0.0011, 0.0566], ["Ga", 0.1664, 0.1657, 0.0553], ["Ga", 0.3332, 0.4997, 0.0557], ["Ga", 0.4987, 0.8337, 0.0562], ["Ga", 0.5004, 0.3334, 0.0557], ["Ga", 0.6671, 0.6661, 0.0567], ["Ga", 0.8348, 0.001, 0.0563], ["Ga", 0.6675, 0.1659, 0.0554], ["Ga", 0.8334, 0.4989, 0.0559], ["Ga", 0.0001, 0.8332, 0.0563], ["Ga", 0.0, 0.3323, 0.0548], ["N", 0.0, 0.5, 0.0698], ["N", 0.1667, 0.8333, 0.0698], ["N", 0.0, 0.0, 0.0698], ["N", 0.1667, 0.3333, 0.0698], ["N", 0.3333, 0.6667, 0.0698], ["N", 0.3333, 0.1667, 0.0698], ["N", 0.5, 0.5, 0.0698], ["N", 0.6667, 0.8333, 0.0698], ["N", 0.5, 0.0, 0.0698], ["N", 0.6667, 0.3333, 0.0698], ["N", 0.8333, 0.6667, 0.0698], ["N", 0.8333, 0.1667, 0.0698], ["Ga", 0.0, 0.5, 0.1121], ["Ga", 0.1667, 0.8333, 0.1121], ["Ga", 0.0, 0.0, 0.1121], ["Ga", 0.1667, 0.3333, 0.1121], ["Ga", 0.3333, 0.6667, 0.1121], ["Ga", 0.3333, 0.1667, 0.1121], ["Ga", 0.5, 0.5, 0.1121], ["Ga", 0.6667, 0.8333, 0.1121], ["Ga", 0.5, 0.0, 0.1121], ["Ga", 0.6667, 0.3333, 0.1121], ["Ga", 0.8333, 0.6667, 0.1121], ["Ga", 0.8333, 0.1667, 0.1121], ["N", 0.1667, 0.6667, 0.1259], ["N", 0.3333, 1.0, 0.1259], ["N", 0.1667, 0.1667, 0.1259], ["N", 0.3333, 0.5, 0.1259], ["N", 0.5, 0.8333, 0.1259], ["N", 0.5, 0.3333, 0.1259], ["N", 0.6667, 0.6667, 0.1259], ["N", 0.8333, 1.0, 0.1259], ["N", 0.6667, 0.1667, 0.1259], ["N", 0.8333, 0.5, 0.1259], ["N", 0.0, 0.8333, 0.1259], ["N", 1.0, 0.3333, 0.1259], ["Ga", 0.1667, 0.6667, 0.1681], ["Ga", 0.3333, 1.0, 0.1681], ["Ga", 0.1667, 0.1667, 0.1681], ["Ga", 0.3333, 0.5, 0.1681], ["Ga", 0.5, 0.8333, 0.1681], ["Ga", 0.5, 0.3333, 0.1681], ["Ga", 0.6667, 0.6667, 0.1681], ["Ga", 0.8333, 1.0, 0.1681], ["Ga", 0.6667, 0.1667, 0.1681], ["Ga", 0.8333, 0.5, 0.1681], ["Ga", 0.0, 0.8333, 0.1681], ["Ga", 1.0, 0.3333, 0.1681], ["N", 0.0, 0.5, 0.1819], ["N", 0.1667, 0.8333, 0.1819], ["N", 0.0, 0.0, 0.1819], ["N", 0.1667, 0.3333, 0.1819], ["N", 0.3333, 0.6667, 0.1819], ["N", 0.3333, 0.1667, 0.1819], ["N", 0.5, 0.5, 0.1819], ["N", 0.6667, 0.8333, 0.1819], ["N", 0.5, 0.0, 0.1819], ["N", 0.6667, 0.3333, 0.1819], ["N", 0.8333, 0.6667, 0.1819], ["N", 0.8333, 0.1667, 0.1819], ["Ga", 0.0, 0.5, 0.2241], ["Ga", 0.1667, 0.8333, 0.2241], ["Ga", 0.0, 0.0, 0.2241], ["Ga", 0.1667, 0.3333, 0.2241], ["Ga", 0.3333, 0.6667, 0.2241], ["Ga", 0.3333, 0.1667, 0.2241], ["Ga", 0.5, 0.5, 0.2241], ["Ga", 0.6667, 0.8333, 0.2241], ["Ga", 0.5, 0.0, 0.2241], ["Ga", 0.6667, 0.3333, 0.2241], ["Ga", 0.8333, 0.6667, 0.2241], ["Ga", 0.8333, 0.1667, 0.2241], ["N", 0.1667, 0.6667, 0.238], ["N", 0.3333, 1.0, 0.238], ["N", 0.1667, 0.1667, 0.238], ["N", 0.3333, 0.5, 0.238], ["N", 0.5, 0.8333, 0.238], ["N", 0.5, 0.3333, 0.238], ["N", 0.6667, 0.6667, 0.238], ["N", 0.8333, 1.0, 0.238], ["N", 0.6667, 0.1667, 0.238], ["N", 0.8333, 0.5, 0.238], ["N", 0.0, 0.8333, 0.238], ["N", 1.0, 0.3333, 0.238], ["H", 0.3333, 1.0, 0.26], ["H", 0.1667, 0.1667, 0.26], ["H", 0.3333, 0.5, 0.26], ["H", 0.5, 0.8333, 0.26], ["H", 0.6667, 0.6667, 0.26], ["H", 0.6667, 0.1667, 0.26], ["H", 0.8333, 0.5, 0.26], ["H", 0.0, 0.8333, 0.26], ["H", 1.0, 0.3333, 0.26], ["Y", 0.5351, 0.8091, 0.84], ["Y", 0.4417, 0.2477, 0.7372], ["Be", 0.3596, 0.1246, 0.8931], ["O", 0.2702, 0.027, 0.7296], ["O", 0.6813, 0.9536, 0.7227], ["O", 0.5713, 0.7734, 0.79], ["O", 0.1388, 0.3604, 0.6461], ["O", 0.388, 0.8867, 0.8299], ["O", 0.202, 0.2208, 0.9003], ["O", 0.201, 0.8619, 0.9632], ["O", 0.8203, 0.1307, 0.9572], ["O", 0.5146, 0.4979, 0.645], ["O", 0.9219, 0.7567, 0.9003], ["Be", 0.5672, 0.1603, 0.9441], ["Be", 0.4651, 0.798, 0.7729], ["Be", 0.3066, 0.0015, 0.9475], ["Y", 0.7893, 0.7787, 0.9367], ["O", 0.8643, 0.966, 0.9028], ["O", 0.4324, 0.8081, 0.6867], ["O", 0.3243, 0.6109, 0.8307], ["Y", 0.4396, 0.5434, 0.7971], ["O", 0.8309, 0.8935, 0.6853], ["Y", 0.1165, 0.0217, 0.7774], ["Y", 0.9433, 0.199, 0.772], ["Y", 0.6224, 0.9494, 0.9299], ["O", 0.8478, 0.6536, 0.9616], ["O", 0.6397, 0.1463, 0.9147], ["O", 0.4874, 0.9675, 0.6452], ["Be", 0.1625, 0.8648, 0.7377], ["O", 0.7447, 0.1799, 0.7515], ["O", 0.1682, 0.5564, 0.6868], ["O", 0.6476, 0.8217, 0.9646], ["O", 0.5288, 0.415, 0.8118], ["O", 0.8566, 0.4404, 0.6882], ["Be", 0.9261, 0.7004, 0.7607], ["Be", 0.9812, 0.0218, 0.6757], ["Y", 0.1755, 0.334, 0.7062], ["Y", 0.4974, 0.3084, 0.6662], ["O", 0.6526, 0.299, 0.9602], ["O", 0.6904, 0.3431, 0.6433], ["O", 0.4773, 0.2738, 0.9014], ["Be", 0.4685, 0.5177, 0.7211], ["O", 0.1932, 0.3323, 0.9586], ["O", 0.4894, 0.0098, 0.9582], ["O", 0.8813, 0.9776, 0.7692], ["O", 0.6164, 0.8238, 0.6453], ["Be", 0.9252, 0.3601, 0.8312], ["O", 0.0182, 0.518, 0.9591], ["O", 0.3552, 0.5642, 0.7155], ["O", 0.8429, 0.2132, 0.6454], ["O", 0.4291, 0.1374, 0.7796], ["Be", 0.4524, 0.0433, 0.8373], ["Y", 0.1787, 0.6114, 0.7378], ["O", 0.1456, 0.1677, 0.7387], ["O", 0.4929, 0.9402, 0.7607], ["O", 0.6287, 0.6604, 0.8347], ["O", 0.0231, 0.0248, 0.6422], ["Y", 0.3466, 0.9567, 0.6853], ["O", 0.1333, 0.6539, 0.9024], ["O", 0.1215, 0.0271, 0.6873], ["O", 0.0652, 0.1565, 0.8069], ["O", 0.1135, 0.786, 0.8485], ["Y", 0.0167, 0.6602, 0.6739], ["O", 0.9611, 0.9203, 0.8531], ["O", 0.3156, 0.6584, 0.6418], ["O", 0.1683, 0.7756, 0.7111], ["O", 0.0146, 0.3231, 0.9146], ["O", 0.5771, 0.7144, 0.9191], ["Y", 0.0374, 0.7147, 0.9373], ["Y", 0.842, 0.3301, 0.9348], ["Y", 0.797, 0.8367, 0.8065], ["Y", 0.8384, 0.3871, 0.7329], ["O", 0.3414, 0.5021, 0.9009], ["O", 0.6385, 0.6168, 0.7131], ["Be", 0.0366, 0.8573, 0.8363], ["Y", 0.9899, 0.1422, 0.8517], ["Y", 0.2889, 0.8505, 0.8798], ["O", 0.4585, 0.796, 0.8854], ["O", 0.4792, 0.4779, 0.7545], ["O", 0.8567, 0.2472, 0.855], ["O", 0.8506, 0.6717, 0.6466], ["Be", 0.1637, 0.5207, 0.6535], ["O", 0.741, 0.4714, 0.8435], ["O", 0.6624, 0.3992, 0.7518], ["O", 0.3666, 0.6649, 0.959], ["O", 0.3153, 0.1416, 0.6448], ["O", 0.0527, 0.5091, 0.8354], ["O", 0.1696, 0.3587, 0.8559], ["O", 0.3154, 0.6644, 0.7746], ["Be", 0.9894, 0.2447, 0.6568], ["O", 0.7535, 0.9991, 0.8302], ["O", 0.0479, 0.3786, 0.7397], ["Be", 0.3855, 0.9853, 0.7699], ["Y", 0.6361, 0.3037, 0.7972], ["O", 0.3396, 0.1508, 0.9598], ["Be", 0.6378, 0.0268, 0.7452], ["Be", 0.4534, 0.8068, 0.6529], ["O", 0.3918, 0.0778, 0.8634], ["Be", 0.1606, 0.063, 0.7181], ["O", 0.3946, 0.3592, 0.7028], ["Be", 0.4553, 0.6613, 0.8987], ["Be", 0.7508, 0.1449, 0.8302], ["O", 0.9724, 0.1644, 0.6847], ["Be", 0.5121, 0.6688, 0.9522], ["O", 0.165, 0.8645, 0.648], ["Be", 0.1565, 0.0179, 0.6543], ["O", 0.5099, 0.1697, 0.6987], ["Y", 0.0236, 0.1452, 0.932], ["O", 0.2903, 0.9903, 0.9135], ["O", 0.8135, 0.44, 0.9004], ["O", 0.971, 0.9596, 0.9597], ["Be", 0.187, 0.4925, 0.8431], ["O", 0.5175, 0.531, 0.9609], ["Y", 0.7136, 0.0101, 0.6785], ["Y", 0.3882, 0.3413, 0.9341], ["O", 0.2277, 0.8647, 0.7711], ["Y", 0.9405, 0.5889, 0.8698], ["Y", 0.6427, 0.2741, 0.8758], ["Y", 0.7924, 0.8375, 0.7323], ["Be", 0.6461, 0.5368, 0.7514], ["Be", 0.3352, 0.649, 0.6915], ["O", 0.9993, 0.8341, 0.8043], ["O", 0.0081, 0.8453, 0.7429], ["Y", 0.196, 0.7184, 0.8084], ["Be", 0.6366, 0.5209, 0.8332], ["O", 0.6067, 0.148, 0.8317], ["O", 0.8482, 0.2831, 0.8036], ["Be", 0.2381, 0.3592, 0.8845], ["O", 0.9778, 0.5915, 0.757], ["Y", 0.1862, 0.5126, 0.9315], ["Y", 0.6801, 0.6809, 0.6672], ["Be", 0.9177, 0.8805, 0.8849], ["O", 0.7693, 0.6708, 0.7667], ["O", 0.0064, 0.5046, 0.6419], ["Be", 0.8345, 0.3744, 0.6568]]}, "structure_after_r2scan": {"lattice_angstrom": [[9.567, 5.524, 0.0], [-9.567, 5.524, 0.0], [0.0, 0.0, 46.348]], "sites_fractional": [["Ga", 0.9967, 0.5012, 0.6029], ["Ga", 0.1682, 0.8389, 0.6071], ["Ga", 0.9979, 0.0022, 0.6045], ["Ga", 0.1648, 0.3379, 0.6058], ["Ga", 0.3286, 0.6652, 0.6027], ["Ga", 0.3293, 0.1649, 0.6051], ["Ga", 0.5001, 0.5008, 0.6054], ["Ga", 0.6579, 0.834, 0.6046], ["Ga", 0.4973, 0.9999, 0.6067], ["Ga", 0.6685, 0.3346, 0.6044], ["Ga", 0.8383, 0.6698, 0.6063], ["Ga", 0.8315, 0.1691, 0.6042], ["N", 0.1628, 0.6708, 0.5911], ["N", 0.3331, 0.0008, 0.5917], ["N", 0.1662, 0.1721, 0.5915], ["N", 0.333, 0.4992, 0.5913], ["N", 0.4947, 0.834, 0.5904], ["N", 0.4985, 0.3318, 0.592], ["N", 0.6689, 0.6704, 0.5926], ["N", 0.8287, 0.9989, 0.5918], ["N", 0.6632, 0.1648, 0.5915], ["N", 0.8313, 0.5026, 0.5905], ["N", 0.0021, 0.8367, 0.5917], ["N", 0.9986, 0.335, 0.5904], ["Ga", 0.166, 0.6681, 0.5492], ["Ga", 0.3334, 0.9996, 0.5497], ["Ga", 0.167, 0.168, 0.5495], ["Ga", 0.3332, 0.4992, 0.5493], ["Ga", 0.4996, 0.8341, 0.5489], ["Ga", 0.4996, 0.3328, 0.5497], ["Ga", 0.6676, 0.6674, 0.5499], ["Ga", 0.8328, 0.9996, 0.5495], ["Ga", 0.6656, 0.1658, 0.5495], ["Ga", 0.8329, 0.5007, 0.5489], ["Ga", 0.0006, 0.8334, 0.5497], ["Ga", 0.0002, 0.3334, 0.5489], ["N", 0.0, 0.5, 0.5355], ["N", 0.1667, 0.8333, 0.5355], ["N", 0.0, 0.0, 0.5355], ["N", 0.1667, 0.3333, 0.5355], ["N", 0.3333, 0.6667, 0.5355], ["N", 0.3333, 0.1667, 0.5355], ["N", 0.5, 0.5, 0.5355], ["N", 0.6667, 0.8333, 0.5355], ["N", 0.5, 0.0, 0.5355], ["N", 0.6667, 0.3333, 0.5355], ["N", 0.8333, 0.6667, 0.5355], ["N", 0.8333, 0.1667, 0.5355], ["Ga", 0.0, 0.5, 0.4933], ["Ga", 0.1667, 0.8333, 0.4933], ["Ga", 0.0, 0.0, 0.4933], ["Ga", 0.1667, 0.3333, 0.4933], ["Ga", 0.3333, 0.6667, 0.4933], ["Ga", 0.3333, 0.1667, 0.4933], ["Ga", 0.5, 0.5, 0.4933], ["Ga", 0.6667, 0.8333, 0.4933], ["Ga", 0.5, 0.0, 0.4933], ["Ga", 0.6667, 0.3333, 0.4933], ["Ga", 0.8333, 0.6667, 0.4933], ["Ga", 0.8333, 0.1667, 0.4933], ["N", 0.1667, 0.6667, 0.4795], ["N", 0.3333, 1.0, 0.4795], ["N", 0.1667, 0.1667, 0.4795], ["N", 0.3333, 0.5, 0.4795], ["N", 0.5, 0.8333, 0.4795], ["N", 0.5, 0.3333, 0.4795], ["N", 0.6667, 0.6667, 0.4795], ["N", 0.8333, 1.0, 0.4795], ["N", 0.6667, 0.1667, 0.4795], ["N", 0.8333, 0.5, 0.4795], ["N", 0.0, 0.8333, 0.4795], ["N", 1.0, 0.3333, 0.4795], ["Ga", 0.1667, 0.6667, 0.4373], ["Ga", 0.3333, 1.0, 0.4373], ["Ga", 0.1667, 0.1667, 0.4373], ["Ga", 0.3333, 0.5, 0.4373], ["Ga", 0.5, 0.8333, 0.4373], ["Ga", 0.5, 0.3333, 0.4373], ["Ga", 0.6667, 0.6667, 0.4373], ["Ga", 0.8333, 1.0, 0.4373], ["Ga", 0.6667, 0.1667, 0.4373], ["Ga", 0.8333, 0.5, 0.4373], ["Ga", 0.0, 0.8333, 0.4373], ["Ga", 1.0, 0.3333, 0.4373], ["N", 0.0, 0.5, 0.4234], ["N", 0.1667, 0.8333, 0.4234], ["N", 0.0, 0.0, 0.4234], ["N", 0.1667, 0.3333, 0.4234], ["N", 0.3333, 0.6667, 0.4234], ["N", 0.3333, 0.1667, 0.4234], ["N", 0.5, 0.5, 0.4234], ["N", 0.6667, 0.8333, 0.4234], ["N", 0.5, 0.0, 0.4234], ["N", 0.6667, 0.3333, 0.4234], ["N", 0.8333, 0.6667, 0.4234], ["N", 0.8333, 0.1667, 0.4234], ["Ga", 0.0, 0.5, 0.3812], ["Ga", 0.1667, 0.8333, 0.3812], ["Ga", 0.0, 0.0, 0.3812], ["Ga", 0.1667, 0.3333, 0.3812], ["Ga", 0.3333, 0.6667, 0.3812], ["Ga", 0.3333, 0.1667, 0.3812], ["Ga", 0.5, 0.5, 0.3812], ["Ga", 0.6667, 0.8333, 0.3812], ["Ga", 0.5, 0.0, 0.3812], ["Ga", 0.6667, 0.3333, 0.3812], ["Ga", 0.8333, 0.6667, 0.3812], ["Ga", 0.8333, 0.1667, 0.3812], ["N", 0.1667, 0.6667, 0.3674], ["N", 0.3333, 1.0, 0.3674], ["N", 0.1667, 0.1667, 0.3674], ["N", 0.3333, 0.5, 0.3674], ["N", 0.5, 0.8333, 0.3674], ["N", 0.5, 0.3333, 0.3674], ["N", 0.6667, 0.6667, 0.3674], ["N", 0.8333, 1.0, 0.3674], ["N", 0.6667, 0.1667, 0.3674], ["N", 0.8333, 0.5, 0.3674], ["N", 0.0, 0.8333, 0.3674], ["N", 1.0, 0.3333, 0.3674], ["H", 0.3333, 1.0, 0.3454], ["H", 0.1667, 0.1667, 0.3454], ["H", 0.3333, 0.5, 0.3454], ["H", 0.5, 0.8333, 0.3454], ["H", 0.6667, 0.6667, 0.3454], ["H", 0.6667, 0.1667, 0.3454], ["H", 0.8333, 0.5, 0.3454], ["H", 0.0, 0.8333, 0.3454], ["H", 1.0, 0.3333, 0.3454], ["Ga", 0.0024, 0.5009, 0.9999], ["Ga", 0.1742, 0.8391, 0.0022], ["Ga", 0.9971, 0.9904, 0.9993], ["Ga", 0.172, 0.3326, 0.9989], ["Ga", 0.3371, 0.6669, 0.9995], ["Ga", 0.3334, 0.1648, 0.0004], ["Ga", 0.5061, 0.5059, 0.0012], ["Ga", 0.6671, 0.8354, 0.0039], ["Ga", 0.5015, 0.999, 0.9994], ["Ga", 0.6644, 0.3272, 0.9997], ["Ga", 0.8357, 0.6619, 0.0021], ["Ga", 0.8329, 0.1594, 0.9981], ["N", 0.1699, 0.6671, 0.0133], ["N", 0.3402, 0.0042, 0.0149], ["N", 0.1642, 0.1621, 0.013], ["N", 0.3349, 0.4994, 0.0141], ["N", 0.4976, 0.8334, 0.0149], ["N", 0.5006, 0.3344, 0.0133], ["N", 0.6722, 0.6688, 0.0153], ["N", 0.837, 0.0001, 0.0146], ["N", 0.6698, 0.1632, 0.0137], ["N", 0.8327, 0.4928, 0.014], ["N", 0.0028, 0.8301, 0.0149], ["N", 0.0018, 0.3313, 0.0118], ["Ga", 0.1673, 0.6665, 0.0558], ["Ga", 0.335, 0.0011, 0.0564], ["Ga", 0.166, 0.166, 0.0554], ["Ga", 0.3331, 0.4998, 0.0559], ["Ga", 0.4987, 0.8336, 0.0564], ["Ga", 0.5002, 0.3334, 0.0557], ["Ga", 0.6674, 0.6667, 0.0568], ["Ga", 0.8347, 0.0012, 0.0562], ["Ga", 0.6673, 0.1658, 0.0555], ["Ga", 0.8331, 0.4985, 0.056], ["Ga", 0.0003, 0.8335, 0.0564], ["Ga", 1.0, 0.3325, 0.0549], ["N", 0.0, 0.5, 0.0698], ["N", 0.1667, 0.8333, 0.0698], ["N", 0.0, 0.0, 0.0698], ["N", 0.1667, 0.3333, 0.0698], ["N", 0.3333, 0.6667, 0.0698], ["N", 0.3333, 0.1667, 0.0698], ["N", 0.5, 0.5, 0.0698], ["N", 0.6667, 0.8333, 0.0698], ["N", 0.5, 0.0, 0.0698], ["N", 0.6667, 0.3333, 0.0698], ["N", 0.8333, 0.6667, 0.0698], ["N", 0.8333, 0.1667, 0.0698], ["Ga", 0.0, 0.5, 0.1121], ["Ga", 0.1667, 0.8333, 0.1121], ["Ga", 0.0, 0.0, 0.1121], ["Ga", 0.1667, 0.3333, 0.1121], ["Ga", 0.3333, 0.6667, 0.1121], ["Ga", 0.3333, 0.1667, 0.1121], ["Ga", 0.5, 0.5, 0.1121], ["Ga", 0.6667, 0.8333, 0.1121], ["Ga", 0.5, 0.0, 0.1121], ["Ga", 0.6667, 0.3333, 0.1121], ["Ga", 0.8333, 0.6667, 0.1121], ["Ga", 0.8333, 0.1667, 0.1121], ["N", 0.1667, 0.6667, 0.1259], ["N", 0.3333, 1.0, 0.1259], ["N", 0.1667, 0.1667, 0.1259], ["N", 0.3333, 0.5, 0.1259], ["N", 0.5, 0.8333, 0.1259], ["N", 0.5, 0.3333, 0.1259], ["N", 0.6667, 0.6667, 0.1259], ["N", 0.8333, 1.0, 0.1259], ["N", 0.6667, 0.1667, 0.1259], ["N", 0.8333, 0.5, 0.1259], ["N", 0.0, 0.8333, 0.1259], ["N", 1.0, 0.3333, 0.1259], ["Ga", 0.1667, 0.6667, 0.1681], ["Ga", 0.3333, 1.0, 0.1681], ["Ga", 0.1667, 0.1667, 0.1681], ["Ga", 0.3333, 0.5, 0.1681], ["Ga", 0.5, 0.8333, 0.1681], ["Ga", 0.5, 0.3333, 0.1681], ["Ga", 0.6667, 0.6667, 0.1681], ["Ga", 0.8333, 1.0, 0.1681], ["Ga", 0.6667, 0.1667, 0.1681], ["Ga", 0.8333, 0.5, 0.1681], ["Ga", 0.0, 0.8333, 0.1681], ["Ga", 1.0, 0.3333, 0.1681], ["N", 0.0, 0.5, 0.1819], ["N", 0.1667, 0.8333, 0.1819], ["N", 0.0, 0.0, 0.1819], ["N", 0.1667, 0.3333, 0.1819], ["N", 0.3333, 0.6667, 0.1819], ["N", 0.3333, 0.1667, 0.1819], ["N", 0.5, 0.5, 0.1819], ["N", 0.6667, 0.8333, 0.1819], ["N", 0.5, 0.0, 0.1819], ["N", 0.6667, 0.3333, 0.1819], ["N", 0.8333, 0.6667, 0.1819], ["N", 0.8333, 0.1667, 0.1819], ["Ga", 0.0, 0.5, 0.2241], ["Ga", 0.1667, 0.8333, 0.2241], ["Ga", 0.0, 0.0, 0.2241], ["Ga", 0.1667, 0.3333, 0.2241], ["Ga", 0.3333, 0.6667, 0.2241], ["Ga", 0.3333, 0.1667, 0.2241], ["Ga", 0.5, 0.5, 0.2241], ["Ga", 0.6667, 0.8333, 0.2241], ["Ga", 0.5, 0.0, 0.2241], ["Ga", 0.6667, 0.3333, 0.2241], ["Ga", 0.8333, 0.6667, 0.2241], ["Ga", 0.8333, 0.1667, 0.2241], ["N", 0.1667, 0.6667, 0.238], ["N", 0.3333, 1.0, 0.238], ["N", 0.1667, 0.1667, 0.238], ["N", 0.3333, 0.5, 0.238], ["N", 0.5, 0.8333, 0.238], ["N", 0.5, 0.3333, 0.238], ["N", 0.6667, 0.6667, 0.238], ["N", 0.8333, 1.0, 0.238], ["N", 0.6667, 0.1667, 0.238], ["N", 0.8333, 0.5, 0.238], ["N", 0.0, 0.8333, 0.238], ["N", 1.0, 0.3333, 0.238], ["H", 0.3333, 1.0, 0.26], ["H", 0.1667, 0.1667, 0.26], ["H", 0.3333, 0.5, 0.26], ["H", 0.5, 0.8333, 0.26], ["H", 0.6667, 0.6667, 0.26], ["H", 0.6667, 0.1667, 0.26], ["H", 0.8333, 0.5, 0.26], ["H", 0.0, 0.8333, 0.26], ["H", 1.0, 0.3333, 0.26], ["Y", 0.5265, 0.8217, 0.8408], ["Y", 0.4271, 0.2591, 0.7383], ["Be", 0.3203, 0.1436, 0.8924], ["O", 0.2738, 0.0198, 0.7322], ["O", 0.6911, 0.9872, 0.7226], ["O", 0.5609, 0.7903, 0.7894], ["O", 0.1373, 0.3632, 0.6457], ["O", 0.3771, 0.896, 0.8329], ["O", 0.2037, 0.2157, 0.8976], ["O", 0.1938, 0.869, 0.963], ["O", 0.8294, 0.1388, 0.9576], ["O", 0.5169, 0.4993, 0.6445], ["O", 0.911, 0.7597, 0.9018], ["Be", 0.5663, 0.1542, 0.945], ["Be", 0.4488, 0.8052, 0.7717], ["Be", 0.2678, 0.0099, 0.9461], ["Y", 0.7773, 0.7707, 0.9382], ["O", 0.8461, 0.9641, 0.906], ["O", 0.4287, 0.8058, 0.6873], ["O", 0.3186, 0.622, 0.832], ["Y", 0.4333, 0.5628, 0.7968], ["O", 0.8331, 0.8979, 0.6858], ["Y", 0.1063, 0.028, 0.7786], ["Y", 0.9195, 0.1983, 0.7736], ["Y", 0.63, 0.9535, 0.9282], ["O", 0.8432, 0.6516, 0.9628], ["O", 0.6336, 0.1483, 0.9144], ["O", 0.4898, 0.9689, 0.6463], ["Be", 0.1486, 0.8574, 0.739], ["O", 0.7146, 0.1855, 0.7573], ["O", 0.1631, 0.5546, 0.6874], ["O", 0.6423, 0.825, 0.9648], ["O", 0.5718, 0.4533, 0.8023], ["O", 0.8471, 0.4703, 0.6892], ["Be", 0.9075, 0.699, 0.7586], ["Be", 0.9869, 0.0222, 0.6768], ["Y", 0.173, 0.338, 0.7081], ["Y", 0.4944, 0.3142, 0.6673], ["O", 0.6494, 0.2959, 0.9606], ["O", 0.6883, 0.3418, 0.6439], ["O", 0.4642, 0.2809, 0.9023], ["Be", 0.4674, 0.5354, 0.7225], ["O", 0.19, 0.3342, 0.9586], ["O", 0.5057, 0.0085, 0.9592], ["O", 0.8761, 0.984, 0.7692], ["O", 0.6121, 0.8208, 0.6447], ["Be", 0.9186, 0.3659, 0.8337], ["O", 0.0139, 0.5175, 0.9592], ["O", 0.3405, 0.5692, 0.7201], ["O", 0.8462, 0.1744, 0.6438], ["O", 0.408, 0.1337, 0.7804], ["Be", 0.4368, 0.054, 0.8392], ["Y", 0.1617, 0.6061, 0.7397], ["O", 0.1654, 0.1738, 0.7387], ["O", 0.4696, 0.9394, 0.7567], ["O", 0.6156, 0.6649, 0.8331], ["O", 0.0289, 0.0251, 0.643], ["Y", 0.352, 0.9618, 0.6874], ["O", 0.1295, 0.6608, 0.9031], ["O", 0.1268, 0.0175, 0.6883], ["O", 0.0543, 0.165, 0.8069], ["O", 0.1029, 0.7929, 0.8506], ["Y", 0.0267, 0.6771, 0.6745], ["O", 0.9559, 0.9332, 0.8565], ["O", 0.3089, 0.6592, 0.642], ["O", 0.1662, 0.7754, 0.7125], ["O", 0.0151, 0.3229, 0.9141], ["O", 0.5686, 0.7132, 0.9195], ["Y", 0.0296, 0.716, 0.9376], ["Y", 0.8391, 0.3293, 0.9343], ["Y", 0.7876, 0.8447, 0.8064], ["Y", 0.8184, 0.3885, 0.732], ["O", 0.3368, 0.5022, 0.9013], ["O", 0.6171, 0.6469, 0.7099], ["Be", 0.0293, 0.8697, 0.8391], ["Y", 0.9872, 0.1515, 0.852], ["Y", 0.2812, 0.8658, 0.8815], ["O", 0.452, 0.8019, 0.8866], ["O", 0.4733, 0.4878, 0.7555], ["O", 0.8523, 0.2537, 0.8576], ["O", 0.855, 0.6733, 0.6462], ["Be", 0.1608, 0.5195, 0.6543], ["O", 0.7279, 0.4834, 0.8475], ["O", 0.6485, 0.396, 0.7535], ["O", 0.3591, 0.6609, 0.9597], ["O", 0.3186, 0.1442, 0.6454], ["O", 0.0463, 0.5152, 0.8369], ["O", 0.1694, 0.3666, 0.8559], ["O", 0.3029, 0.6665, 0.7762], ["Be", 0.995, 0.234, 0.6563], ["O", 0.7465, 0.0068, 0.8316], ["O", 0.0262, 0.3706, 0.7407], ["Be", 0.3567, 0.9868, 0.7643], ["Y", 0.6274, 0.2769, 0.7942], ["O", 0.3291, 0.1567, 0.9603], ["Be", 0.6212, 0.0369, 0.7446], ["Be", 0.4474, 0.8042, 0.6535], ["O", 0.367, 0.0906, 0.8632], ["Be", 0.163, 0.0555, 0.7193], ["O", 0.3938, 0.3735, 0.7028], ["Be", 0.4485, 0.6643, 0.8988], ["Be", 0.743, 0.1514, 0.8338], ["O", 0.9886, 0.1685, 0.6858], ["Be", 0.5068, 0.6739, 0.9527], ["O", 0.1718, 0.8681, 0.6479], ["Be", 0.1618, 0.0172, 0.6546], ["O", 0.5059, 0.1797, 0.701], ["Y", 0.0211, 0.1449, 0.9327], ["O", 0.256, 0.9987, 0.9131], ["O", 0.8077, 0.4471, 0.9024], ["O", 0.9684, 0.9584, 0.9601], ["Be", 0.1818, 0.5004, 0.844], ["O", 0.5219, 0.5401, 0.9617], ["Y", 0.7123, 0.0086, 0.6762], ["Y", 0.3891, 0.3541, 0.9355], ["O", 0.2061, 0.8544, 0.772], ["Y", 0.9304, 0.5945, 0.871], ["Y", 0.6276, 0.2852, 0.8776], ["Y", 0.7755, 0.8408, 0.7321], ["Be", 0.626, 0.5161, 0.768], ["Be", 0.328, 0.6506, 0.6944], ["O", 0.9924, 0.8511, 0.8073], ["O", 0.9983, 0.8485, 0.7425], ["Y", 0.1902, 0.729, 0.8111], ["Be", 0.6431, 0.5356, 0.8302], ["O", 0.5961, 0.151, 0.8353], ["O", 0.8383, 0.2859, 0.8067], ["Be", 0.2377, 0.3616, 0.884], ["O", 0.9546, 0.5874, 0.7548], ["Y", 0.181, 0.5169, 0.9309], ["Y", 0.6813, 0.6858, 0.666], ["Be", 0.9061, 0.8855, 0.8874], ["O", 0.7593, 0.676, 0.7682], ["O", 0.9937, 0.5024, 0.6432], ["Be", 0.8338, 0.4197, 0.6577]]}, "definitions": "The barrier for holes is the channel's valence edge less the insulator's, and that for electrons is the insulator's conduction edge less the channel's. By our own rule, the glass's valence edge passes over one filled level for every 20 anions, which in oxides usually puts it 0.2 to 0.7 eV under the highest, and with nitrogen can put it further. Its conduction edge passes over up to as many empty levels that are spread over fewer than ten atoms.", "run_times": ["r²SCAN and HSE06 on the channel's crystal (4 atoms): 11 s on 16 vCPUs (Intel Xeon).", "melt, quench and vibrations of the glass with PET-MAD, 6 runs (117 atoms): 1,626 to 2,444 s each on 4 vCPUs (AMD EPYC).", "r²SCAN relaxation of the glass in the DFT code, 6 runs (117 atoms): 111 to 686 s each on 16 vCPUs (AMD EPYC, Intel Xeon).", "levels of the glass in the DFT code, once with HSE06 and twice with dielectric-dependent PBE0, 6 runs (117 atoms): 167 to 436 s each on 16 vCPUs (AMD EPYC, Intel Xeon).", "melt and quench of the insulator on the channel with PET-MAD, 10 runs (303 atoms): 709 to 1,813 s each on 16 vCPUs (AMD EPYC, Intel Xeon).", "r²SCAN relaxation of the stack in the DFT code, 10 runs (393 atoms): 286 to 1,005 s each on 16 vCPUs (AMD EPYC, Intel Xeon)."]}